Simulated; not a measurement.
{"formula": "C14H12O2", "space_group": "P-1", "property": "effective masses", "method": {"name": "r²SCAN+rVV10 without spin–orbit coupling or phonons, as the bare bands' conductivity masses, averaged over each edge's carriers at 300 K", "program": "The DFT code and BoltzTraP2 26.3.1"}, "notes": ["A carrier's mass is the harmonic mean over directions.", "The distance to the next band is the least at one k-point, among the states within 0.1 eV of the edge.", "A density-of-states mass gives the effective density of states at 300 K, and can lie under the conductivity mass where a band isn't parabolic.", "Coordinates of k are in the reciprocal axes of the conventional cell.", "The remaining notes are on the crystal's structure and ground state.", "In a crystal of molecules, the gap in r²SCAN+rVV10 was typically 35 to 45% narrower than by G₀W₀ in our tests."], "structure": {"cell": {"a": 8.138, "b": 8.837, "c": 8.893, "alpha": 77.83, "beta": 67.56, "gamma": 64.32}, "sites": [["C", "2i", 0.0122, 0.2898, 0.0841], ["C", "2i", 0.0404, 0.7772, 0.6302], ["C", "2i", 0.0462, 0.2972, 0.2242], ["C", "2i", 0.1027, 0.7912, 0.9122], ["C", "2i", 0.1561, 0.858, 0.6242], ["C", "2i", 0.169, 0.3859, 0.2202], ["C", "2i", 0.1848, 0.8649, 0.766], ["C", "2i", 0.2605, 0.1046, 0.7177], ["C", "2i", 0.3456, 0.8626, 0.1819], ["C", "2i", 0.3707, 0.334, 0.6765], ["C", "2i", 0.3741, 0.6955, 0.2315], ["C", "2i", 0.3965, 0.1671, 0.7291], ["C", "2i", 0.4605, 0.9314, 0.2007], ["C", "2i", 0.4843, 0.4027, 0.6973], ["H", "2i", 0.0155, 0.7737, 0.5198], ["H", "2i", 0.0771, 0.3477, -0.0299], ["H", "2i", 0.0793, 0.5163, 0.2541], ["H", "2i", 0.1273, 0.7979, 1.0216], ["H", "2i", 0.2217, 0.9158, 0.5108], ["H", "2i", 0.2475, 0.3252, 0.307], ["H", "2i", 0.2338, 0.9402, 0.1286], ["H", "2i", 0.2731, 0.3887, 0.0986], ["H", "2i", 0.2599, 0.4089, 0.6216], ["H", "2i", 0.284, 0.6423, 0.2168], ["H", "2i", 0.4412, 0.0602, 0.1595], ["H", "2i", 0.462, 0.5327, 0.6579], ["O", "2i", 0.1203, 0.1908, 0.6762], ["O", "2i", 0.3063, 0.9389, 0.765]], "relaxed_in": "r²SCAN+rVV10", "starting_structure": "a measured one from the Crystallography Open Database"}, "values": {"electron_mass_mₑ": 6.3, "electron_masses_by_direction_mₑ": {"at 19° from c": 4.6, "at 21° from [10−1]": 6.2, "at 8° from the normal to the ac plane": 10}, "electron_density_of_states_mass_mₑ": 6.8, "effective_density_of_conduction_states_at_300_K_per_cm3": 4.4e+20, "conduction_bottom_at": "near k = (0.14, −0.21, 0.05)", "distance_to_the_next_conduction_band_eV": 0.0, "hole_mass_mₑ": 11, "hole_masses_by_direction_mₑ": {"at 12° from a": 5.2, "at 20° from [01−1]": 21, "at 13° from [1−1−1]": 50}, "hole_density_of_states_mass_mₑ": 9.7, "effective_density_of_valence_states_at_300_K_per_cm3": 7.5e+20, "valence_top_at": "zone-boundary point k = (0.5, 0.5, 0)", "distance_to_the_next_valence_band_eV": 0.0}, "ground_state": {"method": "r²SCAN+rVV10", "program": "dft", "energy_above_hull_meV_per_atom": 175, "magnetic_order": "none"}, "notes_on_the_results": {"notes": ["The remaining notes are on the crystal's structure and ground state.", "Its volume ends 9% smaller than in the measured structure from which it began. The calculation leaves out thermal and zero-point expansion."], "on_the_method": {"known_error": "We have no test on crystals of molecules or on bands as narrow as its electrons' and holes', whose masses depend strongly on the functional, and whose real carriers often hop as small polarons."}}, "run_times": {"this_property": ["r²SCAN+rVV10 single point with band energies, 5 runs (56 atoms, 3×3×3 k-mesh): from 9 s (bands at 2 k-points) to 55 s (bands at 320 k-points) on 16 vCPUs, summing to 2.5 min.", "BoltzTraP2, band interpolation and Boltzmann transport (56 atoms, 6 bands, 322 irreducible k-points): 2 s on 4 vCPUs (AMD EPYC).", "Together these used 40 vCPU-minutes."]}}